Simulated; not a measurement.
{"formula": "FeTiIrO6", "space_group": "P-31c", "property": "magnetic ground state among collinear orders", "method": {"name": "r²SCAN+U (U = 2.5 eV on Fe and 1.4 eV on Ti)", "program": "dft", "known_error": "On oxides and halides with a U in our tests, it told rightly whether a magnet has a net moment or is an antiferromagnet in 158 of 184, missed measured ordered moments by 0.3 μB on average, and gave an order to 10 of 11 that really have none. Its competing phases and elements may have used any of our builds. Put on one zero, their energies agreed within 0.13 meV per atom in nine of ten, but about one magnetic run in fifty ended in another state."}, "notes": ["The moments are spins alone, and a site's is that within a sphere whose radius is about 0.4 of its atom's shortest bond. That holds only a third to three quarters of a 4d or 5d ion's spin.", "The values with spin–orbit coupling rest on a further run, with no atom moved and the spins started along c. All the others leave it out.", "The polarisation is averaged over about 0.1 eV.", "The magnetic orders were compared without spin–orbit coupling, which is strong on Ir, and can change which is lowest."], "caution": "Some of these results are doubtful; see the notes after them.", "values": {"magnetic_order": "ferrimagnetic", "kind_of_order_is_decided_in_this_method": true, "net_moment_μB_per_formula_unit": 3.0, "magnetisation_T": 0.37, "site_moments_μB": {"Fe": 3.97, "Ti": 0.05, "Ir": -0.67, "O": -0.06}, "spin_polarisation_at_fermi_level_percent": 100, "whole_band_gap_of_the_insulating_spin_eV": 1.56, "with_spin_orbit": {"sizes_of_spin_moments_μB": {"Fe": 3.97, "Ir": 0.6}, "net_spin_moment_μB_per_formula_unit": 3.22}, "without_it_on_the_same_k_points": {"sizes_of_spin_moments_μB": {"Fe": 3.97, "Ir": 0.67}, "net_spin_moment_μB_per_formula_unit": 3.0}, "list_of_orders": [{"order": "the ground state's order (spins opposed in all of the Fe–Ir pairs at 3.63 Å, none of the Fe–Fe pairs at 4.42 Å and none of the Ir–Ir pairs at 5.28 Å)", "energy_meV_per_magnetic_atom": -82}, {"order": "spins opposed in half of the Fe–Ir pairs at 3.63 Å, all of the Fe–Fe pairs at 4.42 Å and all of the Ir–Ir pairs at 5.28 Å", "energy_meV_per_magnetic_atom": -50}, {"order": "spins opposed in half of the Fe–Ir pairs at 3.63 Å, none of the Fe–Fe pairs at 4.42 Å and all of the Ir–Ir pairs at 5.28 Å", "energy_meV_per_magnetic_atom": -47}, {"order": "parallel spins", "energy_meV_per_magnetic_atom": 0}]}, "structure": {"cell": {"a": 4.965, "c": 8.809}, "sites": [["Fe", "2b", 0, 0, 0], ["Ti", "2c", "1/3", "2/3", 0.25], ["Ir", "2d", "2/3", "1/3", 0.25], ["O", "12i", 0.001, 0.3392, 0.1286]], "relaxed_in": "r²SCAN+U (U = 2.5 eV on Fe and 1.4 eV on Ti)", "starting_structure": "a calculated one from the Alexandria database"}, "ground_state": {"method": "r²SCAN+U", "program": "dft", "energy_above_hull_meV_per_atom": 97}, "notes_on_the_results": {"notes": ["By their coarse meshes of k-points, the list's energies can be several meV off.", "Spins are opposed in all of the Fe–Ir pairs at 3.61 Å and in none of the Fe–Fe pairs at 4.40 Å.", "This is the lowest state found from ten collinear starts. The list's distances and energies, per Fe or Ir atom, are from rougher runs with fewer k-points, on the structure relaxed from parallel spins. With the two compared states relaxed and with the full k-points, this state lies 87 meV per Fe or Ir atom below parallel spins. The list leaves out further states, from −45 up.", "The Ir ions lie on a symmetry axis and, by a rough count from the net moment, may have their d level partly filled, and no run started from a Jahn–Teller distortion that alternates from ion to ion. So r²SCAN+U could have missed a gap that needs such a distortion, or an order of the orbitals or charges.", "The electrons with a U may settle in several states, and this is the lowest that a search found in this cell.", "It is a half-metal, with its gap in the minority spin.", "The crystal comes out as a metal with its U, which suits insulators: a U favours moments, and an order of charges or orbitals that would open a gap can be missed.", "Spin–orbit coupling takes the ground state's density of states at the Fermi level from 0.31 to 0.19 per eV per atom."]}}